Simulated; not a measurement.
{"formula": "CrP", "space_group": "P6_3/mmc", "property": "orbital make-up of the electronic states", "method": {"name": "r²SCAN, with Löwdin's projections of the states", "program": "our DFT code", "known_error": "In our tests on 61 crystals, our DFT code and VASP agreed within 0.05 eV on a centre and 1 point on a share nine times in ten, but another choice of orbitals often changes a share by 10 to 60% of itself, and typically moves a centre by 0.1 eV, or by 0.3 for an early metal's d and 0.7 for a metal's p."}, "notes": ["Our DFT code projects the states on free atoms' orbitals, made orthogonal by Löwdin's method, and our own script averages over energy, so counts and shares are approximate.", "A shell's centre is the mean energy of the middle 80% of its filled states, over all its element's atoms, and its marks are the means around their 10% and 90% points. Its count includes its share of the bonds, so a formally empty shell has one too.", "Energies are from the Fermi level, and states are counted down to −17 eV. A shell may have gaps between its marks, so its centre is a mean and needn't be a level. Weight in a distant band can pull a mark far out, and the centre too.", "Densities of states are of both spins, and are converged to about 5%, except beside narrow peaks and in dips. Those at the Fermi level are averaged over about 0.1 eV, so beside a steep edge they take in its tail.", "The rest of the states lies in shells that aren't named, such as most elements' outer s, or in no orbital, as between the atoms. Most metals' empty p shells aren't projected on, so their neighbours' counts and shares take in part of that weight.", "The remaining notes are on the crystal's structure and ground state.", "r²SCAN puts the magnetic metals Cr, Fe and Co too low in energy beside many of their compounds, so one that has been made can seem unstable, most of all where that element is among its competing phases.", "A non-collinear magnetic order, of which none was calculated, may be lower.", "r²SCAN can give a metal moments that are too large, or that the real one lacks, and can choose the wrong order."], "caution": "The crystal's structure or ground state is in some doubt; see the notes after the results.", "values": {"filled_shells": {"Cr 3d": {"electrons_per_atom": 5.0, "centre_eV": -2.8, "lower_mark_eV": -5.9, "upper_mark_eV": -1.0}, "P 3p": {"electrons_per_atom": 3.8, "centre_eV": -3.97, "lower_mark_eV": -6.1, "upper_mark_eV": -1.5}}, "states_at_the_fermi_level_per_eV_per_atom": 0.42, "mean_states_per_eV_per_atom_in_ranges_from_the_fermi_level": {"−1.5 to 0 eV": 0.46, "−0.3 to 0 eV": 0.23, "0 to 0.3 eV": 0.51, "0 to 1.5 eV": 0.65}, "shares_at_the_fermi_level_percent": {"Cr 3d": 75, "P 3p": 21, "the rest": 4}, "states_at_the_fermi_level_per_eV_per_atom_of_its_element": {"Cr 3d": 0.62, "P 3p": 0.17}}, "structure": {"cell": {"a": 3.45, "c": 5.646}, "sites": [["Cr", "2a", 0, 0, 0], ["P", "2c", "1/3", "2/3", 0.25]], "relaxed_in": "r²SCAN", "starting_structure": "a guess, made by putting other elements into another crystal's structure, and relaxing or resizing it with learned potentials"}, "ground_state": {"method": "r²SCAN", "program": "our DFT code", "energy_above_hull_meV_per_atom": 10, "magnetic_order": "antiferromagnetic"}, "notes_on_the_results": {"notes": ["Within 1.5 eV of the Fermi level the density of states, per eV and atom and averaged over about 0.1 eV, is highest (1.05) at +1.20 eV. Within 1.5 eV of the Fermi level it is lowest (0.18) at −0.20 eV.", "The remaining notes are on the crystal's structure and ground state.", "The crystal lies 10 meV per atom above another structure of this formula, one from the Materials Project in space group Pnma.", "In its magnetic order, a distortion strains the crystal by up to 2.8% and shifts atoms by up to 0.05 Å, which is averaged out in the structure that is given."]}, "run_times": {"this_property": ["Our DFT code, r²SCAN single point with density of states (8 atoms, 420 k-points, 2,736-point k-mesh for the density of states, spin-polarised): 38 s on 16 vCPUs (Intel Xeon)."]}}